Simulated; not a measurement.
{"formula": "ZrPN3", "space_group": "C2/c", "property": "surface energy and band edges", "of": {"face": "(1 1 0)", "termination": "N, with Zr at 0.56 Å beneath it as cut"}, "method": {"name": "r²SCAN on a slab, with HSE06 for the band edges that are marked so", "program": "dft", "known_error": "In our tests on ten faces, ionisation energies were on average 0.4 eV off in HSE06 and 0.8 in r²SCAN, and up to 1.1 and 1.7 too low (MgO), and seven faces' affinities 0.3 and 0.4 eV off on average, and up to 0.9 and 1.2; the surface energy is untested."}, "notes": ["The band edges are the crystal's own, and leave out the face's states in the gap.", "The cut breaks 17.6 Zr–N (2.15 to 2.42 Å) bonds per nm², for the two new faces together.", "The slab is bare and stoichiometric. A learned potential (PET-OMat) chose its cut and starting positions, from which r²SCAN relaxed it, with its middle held. A reconstruction may have been missed.", "The remaining notes are on the crystal's structure and ground state.", "The gap in r²SCAN is typically 20 to 30% too narrow, by our tests."], "values": {"surface_energy_J_per_m2": 1.37, "ionisation_energy_eV": 5.94, "electron_affinity_eV": 3.55, "ionisation_energy_hse06_eV": 6.45, "electron_affinity_hse06_eV": 3.27, "gap_at_face_eV": 2.09, "filled_surface_states_above_valence_top_eV": 0.3, "tensile_surface_stress_averaged_over_directions_N_per_m": 2.9, "outer_atoms_move_out_from_slab_middle_A": {"N": -0.02}}, "structure": {"cell": {"a": 9.821, "b": 8.862, "c": 5.261, "beta": 105.36}, "sites": [["Zr", "4e", 0, 0.1034, 0.25], ["Zr", "4e", 0, 0.6739, 0.25], ["P", "8f", 0.2097, 0.4079, 0.2533], ["N", "8f", 0.1211, 0.1043, 0.6561], ["N", "8f", 0.1285, 0.2578, 0.1343], ["N", "8f", 0.1435, 0.4698, 0.5002]], "relaxed_in": "r²SCAN", "starting_structure": "a calculated one from the Alexandria database", "slab": {"atoms": 60, "thickness_A": 19.4, "surface_cell": {"a": 5.26, "b": 6.61, "gamma": 78.7}}}, "ground_state": {"method": "r²SCAN", "program": "dft", "energy_above_hull_meV_per_atom": 0, "magnetic_order": "none"}, "run_times": {"this_property": ["The learned potential PET-OMat, first guess at the structure, which DFT may not use (20 atoms): 11 s on 4 vCPUs (AMD EPYC).", "The learned potential PET-OMat, screening and relaxations of candidate slabs, 4 runs: from 1.9 min (at most 128 atoms, 1 face) to 11 min (at most 128 atoms, 14 faces) on 16 vCPUs (Intel Xeon), summing to 21 min.", "r²SCAN relaxation in a fixed cell, 6 runs (cell with vacuum): from 19 s (60 atoms, 9 k-points, 6 steps) to 64 s (120 atoms, 6 k-points, 7 steps) on 16 vCPUs, summing to 3.2 min.", "r²SCAN single point, 7 runs (cell with vacuum): from 11 s (80 atoms, 4 k-points) to 64 s (80 atoms, 16 k-points) on 16 vCPUs, summing to 3.3 min.", "r²SCAN single point, 4 runs: from 11 s (20 atoms, 4×4×4 k-mesh) to 17 s (40 atoms, 6 k-points, cell with vacuum) on 4 vCPUs (AMD EPYC), summing to 51 s.", "r²SCAN single point with band energies, 3 runs (cell with vacuum): from 30 s (60 atoms, 16 k-points, bands at 29 k-points) to 65 s (120 atoms, 8 k-points, bands at 17 k-points) on 16 vCPUs (AMD EPYC), summing to 2.3 min.", "r²SCAN single point with band energies, 2 runs (20 atoms, bands at 1 k-point): 8 s (36 k-points) and 10 s (54 k-points) on 4 vCPUs (AMD EPYC).", "HSE06 single point with band energies (20 atoms, 54 k-points, bands at 5 k-points): 22 s on 16 vCPUs (Intel Xeon).", "HSE06 single point, 2 runs (cell with vacuum): 29 s (40 atoms, 6 k-points) and 2.3 min (80 atoms, 4 k-points) on 16 vCPUs.", "Together these used 8.8 vCPU-hours.", "These runs were for 3 cuts of its faces together."]}}